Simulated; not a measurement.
{"formula": "Ti2MnGa", "space_group": "P4/mmm", "property": "magnetic ordering temperature, exchange couplings and magnons", "method": {"name": "r²SCAN linear response, with a classical Monte Carlo", "program": "The DFT code and UppASD 6.0.2"}, "notes": ["These values belong to the calculated collinear order, which may well not be the real one, and another order would have others.", "The spins are turned slightly, with all the electrons free to relax, and the energy is mapped on E = −Σ J e·e over pairs of unit vectors, so a positive J favours parallel spins.", "The Curie–Weiss temperature is much rougher than an ordering temperature, and can have the wrong sign where couplings compete.", "A coupling's neighbours are the number of such pairs that an atom of its first site has, on average.", "The remaining notes are on the crystal's structure and ground state.", "r²SCAN can give a metal moments that are too large, or that the real one lacks, and can choose the wrong order."], "caution": "Some of these results are doubtful; see the notes after them.", "values": {"curie_temperature_K": 1020, "mean_field_temperature_K": 1260, "curie_weiss_temperature_K": 1260, "model_keeps_the_order": true, "magnon_bandwidth_meV": 280, "mean_spins_by_hirshfeld_partitioning_μB": {"Mn": 3.4}, "chief_couplings": [{"pair": "Mn–Mn", "distance_Å": 3.94, "neighbours": 2, "J_meV": 34.6}, {"pair": "Mn–Mn", "distance_Å": 3.98, "neighbours": 4, "J_meV": 26.3}, {"pair": "Mn–Mn", "distance_Å": 5.6, "neighbours": 8, "J_meV": 3.6}, {"pair": "Mn–Mn", "distance_Å": 5.63, "neighbours": 4, "J_meV": 27.8}, {"pair": "Mn–Mn", "distance_Å": 6.88, "neighbours": 8, "J_meV": 1.9}, {"pair": "Mn–Mn", "distance_Å": 8.89, "neighbours": 8, "J_meV": -1.0}, {"pair": "Mn–Mn", "distance_Å": 11.26, "neighbours": 4, "J_meV": 2.1}]}, "structure": {"cell": {"a": 3.983, "c": 3.943}, "sites": [["Ti", "2e", 0, 0.5, 0.5], ["Mn", "1a", 0, 0, 0], ["Ga", "1c", 0.5, 0.5, 0]], "relaxed_in": "r²SCAN", "starting_structure": "a calculated one from the Alexandria database"}, "ground_state": {"method": "r²SCAN", "program": "dft", "energy_above_hull_meV_per_atom": null, "magnetic_order": "ferrimagnetic"}, "notes_on_the_results": {"notes": ["In this calculation it is a metal. The moment on Ti (0.89 μB) counts as induced, and not as a spin. Induced moments are by Hirshfeld's partitioning. The spins of Mn are given the atoms' own moments, by Hirshfeld's partitioning, since the DFT code's figure for the moment that turns with each is much smaller, or of the other sign. The magnons depend on that choice, and are rough.", "All of one atom's couplings add up to: Mn +326 meV. The model fades them out between 12 and 24 Å, and each sum is of the faded ones, though the chief couplings are given whole.", "In the model this order is stable against every small turn, so no spiral, canting or other order lies lower.", "The magnons are from linear spin-wave theory without anisotropy, and the stiffness D of ħω = Dq² is 1370 meV Å², the geometric mean of three principal values that run from 510 to 2300. That is an exchange stiffness A of 14 pJ/m. The stiffness is for the crystal's own net moment, which is 0.46 times the sum of the model's spins. With the two so far apart, neither stiffness is given as a value. The higher magnons would be broadened by the electrons' spin flips.", "The response is on a k-mesh of 1,372 points, with a smearing of 0.1 eV.", "A metal's distant couplings converge slowly. In our test on 142 metals of up to 16 atoms, by the force theorem, a k-mesh 1.5 times as fine, with the couplings faded out by 36 Å, changed the mean-field temperature by a median 1%. It changed those stiffnesses and magnon speeds that we would give as values by a median 3%, and one in ten by over 14%, and it reversed the order's stability against small turns in 9 of the metals.", "The remaining notes are on the crystal's structure and ground state.", "The energy above the hull isn't given, since it didn't pass our checks.", "The crystal's relaxation moved far from the starting structure."]}, "run_times": {"this_property": ["r²SCAN single point (4 atoms, 250 k-points, spin-polarised, light settings): 8 s on 4 vCPUs (Intel Xeon).", "r²SCAN single point with exchange couplings (4 atoms, 1,372 k-points, spin-polarised): 11 min on 4 vCPUs (Intel Xeon).", "UppASD, classical Heisenberg Monte Carlo temperature scan with the model's ground state and spin waves (1 spin and 466 couplings per cell, supercells of some thousands of spins): 6.0 min on 2 vCPUs (AMD EPYC).", "Together these used 55 vCPU-minutes."]}}